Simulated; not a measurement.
{"step": "a step that breaks Si161–H258 and forms Si161–Si166 and O224–H258, which the search gave in place of Si–H–Si → Si–Si + H on a nearby anion, in a cell of charge +1", "site": "a vacancy of O", "place": "0.3 Å into the amorphous SiO₂ from interface 1, Si(001) under SiO₂", "stack": "SiO₂ on Si(001) (model 2)", "model": "The clean cell has 257 atoms and is 12.2 × 12.2 Å in the plane. It repeats 18 Å of Si and 12 Å of amorphous SiO₂, with no vacuum. In the plane the Si has r²SCAN's lattice constant (a = 5.444 Å). The film is one small, fully bonded network of about 2.2 g/cm³, which stands in for the glass. The channel's atoms with one, two and three bonds to O number 5, 4 and 3 at interface 1, and 3, 4 and 5 at interface 2. The cell is one of 48 networks that were annealed by switching bonds under a model of springs, with six H atoms on chosen sorts of site. The learned potential PET-MAD relaxed the lowest, and r²SCAN chose among eight for a low energy, a clean gap, a small field in the channel and a usual density. The cell was aged until 47 anneals and pushes with PET-MAD proposed nothing that r²SCAN put 0.01 eV lower. r²SCAN then relaxed its atoms and its period. A real interface has many local structures, and this is only one.", "method": "Plane-wave PAW DFT in our DFT code, with waves that fade out about a cutoff of 510 eV and end at 561, the one k-point (¼, ¼, ¼) and 0.01 eV of Gaussian smearing. A model of springs sketched routes for this step, with its possible partners and the sides from which they meet. PET-MAD and another learned potential followed those, and proposed 8 routes. The meta-GGA r²SCAN took a single point at each one's top, and relaxed the ends of each, with all atoms free in a fixed lattice. It ran a climbing-image nudged elastic band of five inner images on 3 of them, and the one with about the lowest top is given, with a preference for the named bonds and for low ends. The screened hybrid HSE06 then relaxed that route's ends and band again. The values in the double range-separated hybrid HISS are single points on HSE06's structures. A charge's periodic images are removed by this study's own solution of Komsa and Pasquarello's model for layered dielectrics. A band edge is the bulk's in the same functional, lined up by the potential in its layer. Every functional's start, top and end were solved with a search for lower electronic states. This is one step at one site of one model, and another mechanism can be lower. The energies have no vibrations, tunnelling or temperature.", "known_errors": "Against 10 measured activation energies of H₂'s reaction with dangling bonds and of the H's loss, with zero-point terms, HSE06 was 0.35 eV off on average (16% of their size). That missed our marks, but beat predicting no change between like cases. The others' mean misses were: HISS 0.36 eV (17%), r²SCAN 0.39 eV (18%). At the Si and Ge of a channel, its barriers counted from H₂ in the gas were on average 0.33 eV too low (21%), and its energies to free an H atom 0.48 eV too high (18%). Some of the measured barriers count from H₂ dissolved in the oxide, which could move that first error by 0.1 eV (6%) either way. Those are all in Si, SiGe, SiC or SiO₂, and no other material's, passivant's or step's energy was checked. In 162 cases drawn at random, a wider search from another seed found a top over 0.1 eV lower in r²SCAN for 11, by up to 1.05 eV (65% of its barrier). In 124 cases, VASP's r²SCAN barrier on the same structures differed by 0.01 eV on average (0.9%).", "notes": ["The path was begun for the named step, so a more direct one between these ends can be much lower.", "In HSE06 and r²SCAN the step between the relaxed ends differs from its name, as Si166–H258 is parted at both ends.", "In HSE06 and r²SCAN H258 starts on Si161 alone, and not midway in a bond."], "conventions": "The reaction energy is the end's less the start's. Each is this route's own local minimum, with the reactants or the products side by side, and their lowest form can lie well under it. Atoms keep their numbers in the clean stack, but for added ones and the site's own H, which follow those, and z runs across the layers. Each near atom is given in one periodic image, so a bond may cross the cell's edge. An IAO charge is an atom's charge in our DFT code's intrinsic atomic orbitals. This thin cell's gap is wider than the bulk's, so it can hold a carrier on atoms that it would leave in a thick layer.", "bonds_in_HSE06": {"broken": ["Si161–H258"], "formed": ["Si161–Si166", "O224–H258"]}, "barrier_eV": {"HSE06": 2.56, "HISS": 2.84, "r²SCAN": 2.49}, "reverse_barrier_eV": {"HSE06": 1.67, "HISS": 1.78, "r²SCAN": 1.53}, "reaction_energy_eV": {"HSE06": 0.9, "HISS": 1.06, "r²SCAN": 0.96}, "agreement_of_the_functionals": {"spread_of_the_barrier": "0.35 eV, or 14% of HSE06's barrier", "all_give_the_reaction_energy_one_sign": true}, "paths": {"HSE06": {"distance_along_it_angstrom": [0.0, 0.91, 1.86, 2.87, 3.57, 4.76, 4.77], "uncorrected_energy_eV": [0.0, 0.06, 0.55, 2.5, 1.41, 0.82, 0.82], "lengths_angstrom": {"Si161–Si166": [3.89, 3.65, 3.31, 2.92, 2.71, 2.55, 2.55], "Si161–H258": [1.48, 1.51, 1.65, 1.79, 2.16, 2.4, 2.4], "Si166–H258": [2.82, 2.38, 1.73, 1.88, 2.45, 3.19, 3.19], "O224–H258": [2.52, 2.5, 2.21, 1.32, 0.98, 1.02, 1.02]}}, "r²SCAN": {"distance_along_it_angstrom": [0.0, 0.7, 1.6, 2.31, 3.07, 3.9, 4.91], "uncorrected_energy_eV": [0.0, 0.03, 0.22, 1.08, 2.43, 1.3, 0.88], "lengths_angstrom": {"Si161–Si166": [3.83, 3.69, 3.38, 3.19, 2.83, 2.65, 2.55], "Si161–H258": [1.48, 1.5, 1.59, 1.72, 1.85, 2.25, 2.41], "Si166–H258": [2.77, 2.45, 1.87, 1.64, 1.83, 2.6, 3.2], "O224–H258": [2.52, 2.5, 2.41, 2.01, 1.35, 0.98, 1.03]}}}, "hydrogen's_vibrations_in_r²SCAN": {"moving_atoms_with_all_others_held": ["H258"], "harmonic_modes_per_cm": {"start": [799, 819, 2147], "top": ["1180i", 576, 1020], "end": [801, 1355, 2499]}, "zero_point_energy_to_add_eV": {"barrier": {"H": -0.134, "D": -0.095}, "reverse_barrier": {"H": -0.19, "D": -0.134}, "reaction_energy": {"H": 0.055, "D": 0.039}}}, "rates": {"about": "Estimates as (kT/h) exp(−barrier/kT), with any zero-point term above, and with no entropy or tunnelling. They are for atoms that already lie as at that end, so the supply of a reactant isn't in them. A barrier under 0.15 eV has none, nor has a path with no top between its ends, or an end that is held or that lies over a dip. The isotope ratio is from the harmonic partition functions of the modes above. An error of 0.1 eV is a factor of 18 at 125 °C, and of 6 at 400 °C.", "forward at 125 °C": {"log10_per_second": {"HSE06": -17.8, "HISS": -21.3, "r²SCAN": -16.9}, "spread_in_decades": 4.4, "rate_over_that_with_D_for_every_moving_H": 3.1}, "forward at 400 °C": {"log10_per_second": {"HSE06": -5.0, "HISS": -7.1, "r²SCAN": -4.5}, "spread_in_decades": 2.6, "rate_over_that_with_D_for_every_moving_H": 2.0}, "reverse at 125 °C": {"log10_per_second": {"HSE06": -5.8, "HISS": -7.2, "r²SCAN": -4.0}, "spread_in_decades": 3.2, "rate_over_that_with_D_for_every_moving_H": 4.7}, "reverse at 400 °C": {"log10_per_second": {"HSE06": 2.1, "HISS": 1.2, "r²SCAN": 3.1}, "spread_in_decades": 1.9, "rate_over_that_with_D_for_every_moving_H": 2.4}}, "electrons_in_HSE06": {"gap of Si, eV": 1.13, "start": {"iao_charges": {"H258": -0.19, "Si161": 1.59, "Si166": 0.26, "O224": -0.93}, "localised orbitals over the valence edge of Si": [{"eV": 0.24, "spin": "both", "filling": 0.0, "largest_shares": {"Si166": 0.39}}]}, "top": {"iao_charges": {"H258": 0.23, "Si161": 1.58, "Si166": -0.1, "O224": -0.83}, "localised orbitals over the valence edge of Si": [{"eV": 0.7, "spin": "both", "filling": 0.0, "largest_shares": {"Si161": 0.3, "H258": 0.13, "Si166": 0.09, "Si147": 0.06}}]}, "end": {"iao_charges": {"H258": 0.41, "Si161": 1.41, "Si166": -0.06, "O224": -0.77}}}, "ends_in_HSE06": {"start": [{"atom": "H258", "bonds_angstrom": {"Si161": 1.482}}, {"atom": "Si161", "bonds_angstrom": {"H258": 1.482, "O247": 1.609, "O189": 1.61, "O224": 1.618}, "bond_angles_degrees": [108.1, 108.5, 109.3, 109.9, 109.9, 111.1]}, {"atom": "Si166", "bonds_angstrom": {"Si119": 2.301, "Si118": 2.309, "Si147": 2.382}, "bond_angles_degrees": [113.3, 114.6, 117.4]}, {"atom": "O224", "bonds_angstrom": {"Si161": 1.618, "Si140": 1.624}, "bond_angles_degrees": [131.1]}], "end": [{"atom": "H258", "bonds_angstrom": {"O224": 1.018}}, {"atom": "Si161", "bonds_angstrom": {"O189": 1.608, "O247": 1.631, "O224": 1.751, "Si166": 2.551}, "bond_angles_degrees": [95.3, 99.5, 102.1, 106.6, 107.4, 138.8]}, {"atom": "Si166", "bonds_angstrom": {"Si118": 2.393, "Si119": 2.398, "Si147": 2.462, "Si161": 2.551}, "bond_angles_degrees": [98.7, 99.5, 101.8, 105.2, 118.5, 127.8]}, {"atom": "O224", "bonds_angstrom": {"H258": 1.018, "Si140": 1.73, "Si161": 1.751}, "bond_angles_degrees": [108.9, 118.0, 129.3]}]}, "near_atoms_in_HSE06_angstrom": {"start": {"H258": [0.73, 1.74, 0.12], "O224": [-0.41, -0.02, 1.51], "Si161": [0.58, 1.26, 1.51], "Si166": [1.12, 0.13, -2.17], "Si140": [-0.22, -1.51, 2.12], "O209": [-2.36, -1.34, -0.61], "O189": [2.02, 0.79, 2.07], "Si147": [1.82, -2.09, -1.67], "O200": [1.29, -1.97, 1.74], "O247": [-0.04, 2.43, 2.43], "Si118": [-1.01, 0.24, -3.07], "O255": [-2.97, 1.18, -0.79], "Si155": [-2.8, -0.19, -1.64], "O244": [-1.28, -2.51, 1.44], "Si157": [2.15, -2.67, 0.57], "Si146": [-2.33, -2.71, 0.22], "H141": [-0.37, -1.55, 3.58], "Si119": [2.74, 1.46, -3.13], "Si117": [0.12, -3.45, -2.7], "Si154": [3.58, 0.62, 2.4], "O210": [-1.79, 1.25, 4.0], "Si2": [-1.07, 2.66, 3.67], "Si108": [-0.46, -1.73, -4.26], "O191": [4.39, 0.81, 1.02], "O220": [-3.81, -2.96, 0.83], "Si112": [3.88, -2.08, -2.85], "Si110": [3.28, -0.44, -4.41], "Si99": [1.37, -1.07, -5.64]}, "top, those over 0.1 Å from the start": {"H258": [0.0, 0.0, 0.0], "O224": [-0.39, -0.18, 1.24], "Si161": [0.65, 1.12, 1.23], "Si166": [0.96, 0.38, -1.57], "Si140": [-0.25, -1.64, 2.1], "O189": [2.06, 0.7, 1.81], "Si147": [1.75, -1.94, -1.56], "O200": [1.27, -2.08, 1.84], "O247": [-0.04, 2.29, 2.09], "Si118": [-0.97, 0.25, -2.97], "O244": [-1.34, -2.6, 1.44], "H141": [-0.47, -1.39, 3.52], "Si119": [2.61, 1.44, -2.97], "O210": [-1.68, 1.18, 3.85], "Si2": [-0.96, 2.58, 3.45], "O191": [4.52, 0.87, 1.09], "Si112": [3.8, -2.03, -2.79], "Si110": [3.22, -0.37, -4.33]}, "end, those over 0.1 Å from the start": {"H258": [-1.23, -0.49, 0.61], "O224": [-0.48, -0.32, 1.29], "Si161": [0.61, 1.01, 0.99], "Si166": [0.98, 0.48, -1.47], "Si140": [-0.23, -1.76, 2.2], "O209": [-2.25, -1.21, -0.35], "O189": [1.94, 0.54, 1.77], "Si147": [1.74, -1.86, -1.52], "O200": [1.27, -2.17, 1.89], "O247": [-0.11, 2.16, 1.9], "Si118": [-0.93, 0.27, -2.9], "O244": [-1.35, -2.68, 1.54], "Si119": [2.6, 1.44, -2.96], "Si117": [0.14, -3.33, -2.64], "Si154": [3.48, 0.57, 2.3], "O210": [-1.68, 1.13, 3.78], "Si2": [-0.93, 2.49, 3.32], "Si108": [-0.47, -1.64, -4.19], "Si112": [3.79, -2.01, -2.77], "Si110": [3.22, -0.36, -4.31]}}, "other_routes_in_r²SCAN": ["Its top lies 0.05 eV over the given one's, and in it Si166–H258 doesn't change as named.", "Its top lies 0.12 eV over the given one's, and in it Si166–H258 doesn't change as named."], "run_times": ["r²SCAN relaxation in our DFT code (257 atoms): 65 s on 16 vCPUs (AMD EPYC).", "r²SCAN single point with a search for lower states in our DFT code, 4 runs (257 atoms): 113 to 403 s each on 16 vCPUs (AMD EPYC, Intel Xeon).", "sketches of the reaction's routes from a model of springs: 6 s on 2 vCPUs (AMD EPYC).", "searches for saddles and their ends with a learned potential, and not DFT (257 atoms): 21 s on one shared H100.", "r²SCAN single point in our DFT code, 8 runs (257 atoms): 36 to 99 s each on 16 vCPUs (AMD EPYC, AMD EPYC 9755, AMD EPYC 9R45, Intel Xeon, Intel Xeon 6975P-C).", "r²SCAN relaxation of a reaction's end in our DFT code, 13 runs (257 atoms): 75 to 448 s each on 16 vCPUs (AMD EPYC, AMD EPYC 9755, Intel Xeon).", "search of the reaction's routes with the learned potential PET-MAD (257 atoms): 842 s on 16 vCPUs (AMD EPYC).", "r²SCAN elastic band in our DFT code, 3 runs (257 atoms): 954 to 1,733 s each on 16 vCPUs (Intel Xeon).", "HSE06 relaxation in our DFT code (257 atoms): 22 s on one H200.", "HSE06 single point with a search for lower states in our DFT code (257 atoms): 37 s on one H200.", "HSE06 relaxation of a reaction's end in our DFT code, 2 runs (257 atoms): 425 to 873 s each on 16 vCPUs (Intel Xeon).", "HSE06 elastic band in our DFT code (257 atoms): 92 s on one H100.", "HSE06 single point with a search for lower states in our DFT code, 3 runs (257 atoms): 731 to 1,031 s each on 32 vCPUs (AMD EPYC, AMD EPYC 9755, Intel Xeon).", "HISS single point with a search for lower states in our DFT code, 3 runs (257 atoms): 660 to 1,442 s each on 32 vCPUs (AMD EPYC, Intel Xeon).", "HISS single point with a search for lower states in our DFT code (257 atoms): 46 s on one H200.", "r²SCAN displacements of hydrogen in our DFT code, 3 runs (257 atoms): 308 to 508 s each on 16 vCPUs (AMD EPYC 9755, Intel Xeon)."]}